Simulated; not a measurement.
{"formula": "SrNi3Zn9", "space_group": "C2/m", "property": "relaxed structure and formation energy", "method": {"name": "r²SCAN", "program": "dft", "known_error": "On alloys and other crystals with few anions or none in our tests, it missed measured formation enthalpies by 0.05 eV per atom and volumes by 1.5% on average. Its competing phases and elements may have used any of our builds. Put on one zero, their energies agreed within 0.13 meV per atom in nine of ten, but about one magnetic run in fifty ended in another state."}, "notes": ["A learned potential took the relaxation's first steps, and DFT finished it. No distortion of lower symmetry was looked for, except any that an order of spins or orbitals brings, so the crystal may be unstable against one.", "The hull is built from a list of measured and predicted phases of these elements, in the same method. Most of those were relaxed by a learned potential and then loosely by DFT, which in a few left the potential's cell as it was.", "In our tests the cohesive energies of 22 transition metals missed by 0.4 eV per atom on average, and a compound carries its elements' errors in proportion.", "The states at the Fermi level are averaged over about 0.1 eV.", "A label such as Ni1 counts that element's sites, in the structure's order.", "The formation energy is relative to fcc Sr (ferromagnetic in r²SCAN, unlike the real metal; the moments lower that metal by about 8 meV per Sr atom), ferromagnetic fcc Ni and hcp Zn.", "Our list of phases has no other structure of this formula, so none was compared."], "values": {"formation_energy_eV_per_atom": -0.207, "energy_above_hull_meV_per_atom": 44, "cohesive_energy_eV_per_atom": 2.44, "band_gap_eV": 0.0, "states_at_fermi_level_per_eV_per_atom": 0.38, "unenhanced_sommerfeld_coefficient_mJ_per_K2_per_mol_of_atoms": 0.89, "density_g_per_cm3": 7.44, "volume_Å3_per_atom": 14.64, "magnetic_order": "none", "dimensions_of_bonding": 3, "is_polar": false, "nearest_neighbours_Å": {"Ni–Zn": 2.47, "Sr–Zn": 3.05}, "neighbours": {"Sr": "14 Zn at 3.05 to 3.34 Å and 6 Ni (2 at 3.30 and 4 at 3.36 Å)", "Ni1": "10 Zn (2 at 2.48, 4 at 2.57 and 4 at 2.68 Å) and 2 Sr at 3.30 Å [icosahedron]", "Ni2": "8 Zn at 2.47 to 2.62 Å, 2 Ni at 2.48 Å and 2 Sr at 3.36 Å [icosahedron]", "Zn1": "2 Ni at 2.48 Å, 8 Zn (4 at 2.55 and 4 at 2.77 Å) and 2 Sr at 3.34 Å [icosahedron]", "Zn2": "3 Ni (1 at 2.47, 1 at 2.50 and 1 at 2.57 Å), 7 Zn at 2.55 to 2.97 Å and 2 Sr at 3.19 and 3.23 Å [distorted icosahedron]", "Zn3": "3 Ni (1 at 2.58, 1 at 2.62 and 1 at 2.68 Å), 9 Zn at 2.60 to 3.06 Å and 1 Sr at 3.05 Å"}, "lowest_mixture_of_other_formulas": [{"formula": "NiZn", "space_group": "P4/mmm", "share_of_atoms": 0.462, "formation_energy_eV_per_atom": -0.254, "structure_is_from": "the Materials Project"}, {"formula": "SrZn5", "space_group": "Pnma", "share_of_atoms": 0.402, "formation_energy_eV_per_atom": -0.26, "structure_is_from": "the Materials Project"}, {"formula": "Sr4Zn51", "space_group": "R-3", "share_of_atoms": 0.137, "formation_energy_eV_per_atom": -0.219, "structure_is_from": "the Materials Project"}], "energy_above_that_mixture_meV_per_atom": 44}, "structure": {"cell": {"a": 4.951, "b": 12.487, "c": 6.673, "beta": 112.72}, "sites": [["Sr", "2a", 0, 0, 0], ["Ni", "2d", 0, 0.5, 0.5], ["Ni", "4e", 0.25, 0.25, 0], ["Zn", "2c", 0, 0, 0.5], ["Zn", "8j", 0.1122, 0.3809, 0.2279], ["Zn", "8j", 0.1868, 0.1776, 0.3409]], "relaxed_in": "r²SCAN", "before_relaxation": {"source": "a calculated one from the Alexandria database", "space_group": "C2/m", "cell": {"a": 5.042, "b": 12.862, "c": 6.621, "beta": 111.88}, "sites": [["Sr", "2a", 0, 0, 0], ["Ni", "2d", 0, 0.5, 0.5], ["Ni", "4e", 0.25, 0.25, 0], ["Zn", "2c", 0, 0, 0.5], ["Zn", "8j", 0.1073, 0.3812, 0.2271], ["Zn", "8j", 0.1743, 0.1766, 0.3387]]}}, "notes_on_the_results": {"notes": ["The relaxed crystal is itself among the listed phases, one from Alexandria.", "No lower state came from starting with parallel or opposed spins."]}, "run_times": {"relaxation_and_ground_state": ["The learned potential PET-OMat, first guess at the structure, which DFT may not use (13 atoms): 10 s on 4 vCPUs (AMD EPYC).", "r²SCAN single point, 2 runs (13 atoms): 26 s (192 k-points, light settings) and 31 s (48 k-points, spin-polarised) on 4 vCPUs.", "r²SCAN single point, 9 runs: from 10 s (13 atoms, 192 k-points, spin-polarised, light settings) to 40 s (26 atoms, 96 k-points, spin-polarised, light settings) on 16 vCPUs (AMD EPYC), summing to 2.7 min.", "r²SCAN relaxation, 2 runs (13 atoms): 16 s (240 k-points, 6 steps) and 22 s (480 k-points, 4 steps) on 16 vCPUs (AMD EPYC).", "r²SCAN single point with band energies (13 atoms, 240 k-points, bands at 338 k-points): 20 s on 16 vCPUs (AMD EPYC).", "Together these used 63 vCPU-minutes."]}}